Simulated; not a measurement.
{"formula": "K2MoO3S", "space_group": "C2/m", "property": "band gap under pressure", "method": {"name": "r²SCAN, from cells of slightly less and more volume with the shape and atoms relaxed, at 0 K", "program": "dft", "known_error": "In our tests of r²SCAN on nine mostly stiff crystals without moments, the gap's dE/d ln V was on average 1.0 eV from the measured one and its dE/dP 7 meV per GPa, though a soft crystal's error per GPa can be many times that."}, "notes": ["The remaining notes are on the crystal's structure and ground state.", "In a wide-gap oxide of Ti, V, Nb, Ta, Mo or W, the gap in r²SCAN is typically 0 to 15% below the measured edge of absorption, by our tests."], "caution": "Some of these results are doubtful; see the notes after them.", "values": {"gap_slope_with_pressure_meV_per_GPa": -34.3, "gap_slope_with_log_volume_eV": 0.87, "least_direct_gap_slope_with_log_volume_eV": 1.17, "hydrostatic_bulk_modulus_GPa": 25.3}, "structure": {"cell": {"a": 12.953, "b": 6.144, "c": 7.611, "beta": 109.24}, "sites": [["K", "4i", 0.0077, 0, 0.2952], ["K", "4i", 0.3265, 0, 0.7645], ["Mo", "4i", 0.3503, 0, 0.2908], ["O", "4i", 0.4493, 0, 0.1802], ["O", "8j", 0.1343, 0.2659, 0.5699], ["S", "4i", 0.1811, 0, 0.0824]], "relaxed_in": "r²SCAN", "starting_structure": "a calculated one from the Materials Project"}, "ground_state": {"method": "r²SCAN", "program": "dft", "energy_above_hull_meV_per_atom": 0, "band_gap_eV": 3.25, "magnetic_order": "none"}, "notes_on_the_results": {"notes": ["With 2% less and more volume (steps of 0.02 in ln V), and the shape and atoms relaxed, the pressure changes by +0.54 and −0.48 GPa, which is a bulk modulus of 25.3 GPa. Each 1% of volume changes a by 0.26%, b by 0.33% and c by 0.49%, and the angles too.", "The r²SCAN gap changes by −18 meV when squeezed and by +17 meV when stretched, so dE/d ln V is 0.87 eV and dE/dP is −34.3 meV per GPa.", "The least direct gap changes by −24 meV when squeezed and by +23 meV when stretched, so its dE/d ln V is 1.17 eV and its dE/dP is −46.2 meV per GPa.", "A slope of under 1 eV in the volume is within the method's error, so even its sign is unsure."]}, "run_times": {"this_property": ["r²SCAN relaxation in a fixed cell, 7 runs (14 atoms, 135 k-points): from 15 s (4 steps) to 36 s (6 steps) on 16 vCPUs (AMD EPYC), summing to 2.4 min.", "r²SCAN single point with band energies, 3 runs (14 atoms, 36 k-points, bands at 51 k-points): 5 to 7 s each on 16 vCPUs (AMD EPYC), summing to 18 s.", "Together these used 42 vCPU-minutes."]}}